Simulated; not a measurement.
{"guest": "Zr", "face": "CoSi(100)", "about": "Zr in place of Co, from the face inwards. That bears on whether it gathers at the face of a growing film of CoSi, or is buried in it. The face was cut from the crystal with a = 4.42 Å, with Co and Si outermost. In r²SCAN+rVV10 a thinner clean slab has a lower magnetic state, which isn't used.", "method": "Plane-wave PAW DFT in VASP 6.6.1, with its usual datasets at 450 eV. rev-vdW-DF2 made the structures, from the proposals of the learned potential PET-MAD. RPBE, BEEF-vdW and r²SCAN+rVV10 are single points on those, with all lengths scaled to each one's own lattice. The face is an ideal one, in a small cell with no other defect, and energies are electronic unless they say otherwise. The slab is Co40Si40, 9.7 Å thick with its lowest 24 atoms held, in a cell of 0.78 nm² by 23.3 Å. Its k-mesh is 3×3 for structures and 4×4 shifted for energies, which are extrapolated from a Gaussian smearing of 0.2 eV, and have a dipole correction. The slab's runs have no spin, and each state was tested for a magnet from one start in rev-vdW-DF2. Against rev-vdW-DF2's, lengths are +0.9% in RPBE, +0.3% in BEEF-vdW, -0.9% in r²SCAN+rVV10. The guest is counted from solid Zr, and the atom that it replaces from ferromagnetic solid Co, which needn't be in equilibrium with this compound.", "search": "One Co atom was replaced in each of 4 of its planes. At each site, PET-MAD relaxed 32 starts up to 1.5 Å off the site, and DFT the lowest one or two that stayed within 2.4 Å of it and left the other atoms on theirs. Any structure in which whole planes of the film had slid was set aside, even if lower, since these values are for the unfaulted film. The guest may be lower between the atoms, on top of the face, or where a neighbour has filled the site, none of which is sought here, and nor is any barrier.", "known_errors": ["Our check against measurements, mostly quoted ones, had only lone atoms in pure metals, with no halogen and only two on a lattice site. It added the interstitials' zero-point energies. For the deepest H's energy against the enthalpy of solution in the bulk, in 14 cases (H), rev-vdW-DF2 was off by a mean 0.11 eV (24% of their mean size), and by 21% in the changes between them, which met our mark. The first figure is 42% in RPBE, 52% in BEEF-vdW and 23% in r²SCAN+rVV10. For the face's state against the deepest, beside the enthalpy of segregation, in 15 cases (C, S, Si and H), rev-vdW-DF2 was off by a mean 0.29 eV (23% of their mean size), and by 56% in the changes between them, which missed our mark. The first figure is 25% in RPBE, 25% in BEEF-vdW and 30% in r²SCAN+rVV10. Those on a lattice site were off by 0.70 eV (50%) and 0.75 eV (79%), against measurements that we had marked beforehand as weak.", "In random samples, the differences between a case's states and tops moved by a mean 0.01 eV (1% of their mean size) and at most 0.10 eV, in 174 cases, with two more k-points each way in rev-vdW-DF2. Lone atoms' formation energies then moved by a mean 0.01 eV (1% of their mean size) and at most 0.14 eV, in 171 cases. The Bader charges' grid wasn't tested.", "Our DFT code, a second code with its own datasets, differed on the energies between states and tops by a mean 0.02 eV (1% of their mean size) and at most 0.14 eV, in 122 cases, and in r²SCAN+rVV10 by a mean 0.02 eV (1% of their mean size) and at most 0.15 eV, in 122 cases. It didn't repeat the formation energies.", "On lattice sites, a larger slab moved those differences in rev-vdW-DF2 by a mean 0.11 eV (13% of their mean size) and at most 0.53 eV, in 18 cases, and the formation energies by a mean 0.09 eV (5% of their mean size) and at most 0.59 eV, in 20 cases.", "Between the atoms, a larger slab moved those differences in rev-vdW-DF2 by a mean 0.08 eV (4% of their mean size) and at most 0.37 eV, in 9 cases, and the formation energies by a mean 0.05 eV (4% of their mean size) and at most 0.20 eV, in 9 cases.", "With three times the starts, on the same potential, 1 of 119 states and 1 of 15 tops were new or over 0.05 eV lower."], "sites": [{"site_under_the_outermost_atoms_Å": 0.1, "the_guest_lies": "in the site", "formation_energy_eV": {"rev-vdW-DF2": 0.25, "RPBE": 0.25, "BEEF-vdW": 0.24, "r²SCAN+rVV10": -0.01, "range": "0.26 eV, 139% of their mean size", "signs": "too near zero to tell"}, "energy_over_that_at_4.3_Å_eV": {"rev-vdW-DF2": -2.62, "RPBE": -2.54, "BEEF-vdW": -2.65, "r²SCAN+rVV10": -3.26, "range": "0.72 eV, 26% of their mean size", "signs": "agree"}, "in_rev-vdW-DF2": {"move_off_the_site_Å": 0.76, "height_over_the_clean_face's_outermost_atoms_Å": 0.7, "nearest_neighbours_Å": {"Si": [2.6, 2.61, 2.66, 2.7, 3.01], "Co": [2.92, 3.05, 3.13]}, "bader_charge_e": 1.2, "largest_move_of_a_film_atom_Å": 0.23, "it_and_its_neighbours_Å": "Zr 0.00 0.00 0.70; Si 0.93 2.34 0.04; Si -2.20 -0.14 -0.69; Si 0.91 -2.41 0.01; Si 2.30 -0.18 -0.70; Co -1.30 2.11 -0.85; Si 0.08 -0.97 -2.14; Co -1.28 -2.28 -0.88; Co 0.93 1.16 -2.05"}}, {"site_under_the_outermost_atoms_Å": 0.9, "the_guest_lies": "beside or over the vacancy, rather than in it", "formation_energy_eV": {"rev-vdW-DF2": -0.24, "RPBE": -0.06, "BEEF-vdW": -0.02, "r²SCAN+rVV10": -0.36, "range": "0.34 eV, 200% of their mean size", "signs": "too near zero to tell"}, "energy_over_that_at_4.3_Å_eV": {"rev-vdW-DF2": -3.11, "RPBE": -2.85, "BEEF-vdW": -2.91, "r²SCAN+rVV10": -3.61, "range": "0.76 eV, 24% of their mean size", "signs": "agree"}, "in_rev-vdW-DF2": {"move_off_the_site_Å": 0.82, "height_over_the_clean_face's_outermost_atoms_Å": -0.37, "nearest_neighbours_Å": {"Si": [2.63, 2.64, 2.77, 2.8, 2.87, 2.91, 3.06], "Co": [2.64, 2.87, 2.92, 3.01, 3.1]}, "bader_charge_e": 1.42, "largest_move_of_a_film_atom_Å": 1.2, "it_and_its_neighbours_Å": "Zr 0.00 0.00 -0.37; Si -0.27 2.58 0.10; Si -0.30 -2.61 -0.63; Co -1.50 -1.15 -2.21; Si -2.47 -0.20 0.86; Si 2.77 -0.11 -0.01; Si 1.94 1.14 -2.15; Co 1.95 2.08 -0.08; Si 0.65 -1.07 -3.00; Co -0.25 1.03 -3.09; Co 1.92 -2.30 -0.11; Si -2.30 1.10 -2.07; Co -2.41 1.90 0.05"}}, {"site_under_the_outermost_atoms_Å": 3.0, "the_guest_lies": "in the site", "formation_energy_eV": {"rev-vdW-DF2": 1.65, "RPBE": 1.68, "BEEF-vdW": 1.78, "r²SCAN+rVV10": 1.8, "range": "0.15 eV, 9% of their mean size", "signs": "agree"}, "energy_over_that_at_4.3_Å_eV": {"rev-vdW-DF2": -1.23, "RPBE": -1.11, "BEEF-vdW": -1.11, "r²SCAN+rVV10": -1.45, "range": "0.34 eV, 28% of their mean size", "signs": "agree"}, "in_rev-vdW-DF2": {"move_off_the_site_Å": 0.58, "height_over_the_clean_face's_outermost_atoms_Å": -2.5, "nearest_neighbours_Å": {"Co": [2.51, 2.54, 2.74, 2.79, 2.98], "Si": [2.56, 2.57, 2.63, 2.66, 2.77, 2.81, 2.91]}, "bader_charge_e": 1.32, "largest_move_of_a_film_atom_Å": 0.94, "it_and_its_neighbours_Å": "Zr 0.00 0.00 -2.50; Co 0.89 -1.61 -0.79; Co -1.39 2.11 -2.19; Si -2.53 -0.10 -2.12; Si 0.90 2.35 -3.06; Si 2.56 -0.26 -1.96; Si 0.83 -2.49 -2.94; Co -1.36 -2.35 -2.15; Si -1.42 -1.51 -4.35; Co 2.05 0.72 -4.24; Si -0.05 0.69 -5.22; Si -0.05 0.83 0.29; Co -2.25 0.73 -4.31"}}, {"site_under_the_outermost_atoms_Å": 4.3, "the_guest_lies": "in the site", "formation_energy_eV": {"rev-vdW-DF2": 2.88, "RPBE": 2.8, "BEEF-vdW": 2.89, "r²SCAN+rVV10": 3.25, "range": "0.45 eV, 15% of their mean size", "signs": "agree"}, "in_rev-vdW-DF2": {"move_off_the_site_Å": 0.1, "height_over_the_clean_face's_outermost_atoms_Å": -4.24, "nearest_neighbours_Å": {"Si": [2.53, 2.56, 2.57, 2.59, 2.64, 2.65, 2.67], "Co": [2.59, 2.63, 2.7, 2.7, 2.71, 2.74]}, "bader_charge_e": 1.25, "largest_move_of_a_film_atom_Å": 0.38, "it_and_its_neighbours_Å": "Zr 0.00 0.00 -4.24; Si -1.45 1.48 -2.78; Si -2.38 -0.01 -5.20; Si 0.89 2.41 -4.33; Si 0.05 -0.82 -1.79; Co 2.12 -0.88 -3.03; Co -1.25 -2.10 -5.20; Si 1.00 -2.44 -4.34; Si 2.45 -0.03 -5.27; Si 0.03 -0.93 -6.75; Co 0.93 1.28 -6.43; Co -2.23 -0.86 -2.97; Co 0.89 1.37 -2.07; Co -1.30 2.21 -5.21"}}], "doubts": ["Some of these results are doubtful; see the notes after them."], "notes_on_the_results": {"doubts": ["The clean slab may be a magnet, as its test with spin gave no usable energy.", "The state at 0.9 Å may be a magnet, as its test with spin gave no usable energy.", "The state at 0.9 Å has one of the film's atoms 1.2 Å off its site, so its energy includes that rearrangement."]}, "run_times": ["rev-vdW-DF2 single points on a crystal at several volumes in VASP, 3 runs (2 to 8 atoms): 289 to 525 s each on 16 vCPUs (AMD EPYC, Intel Xeon).", "RPBE single points on a crystal at several volumes in VASP, 3 runs (2 to 8 atoms): 52 to 93 s each on 16 vCPUs (AMD EPYC, Intel Xeon).", "BEEF-vdW single points on a crystal at several volumes in VASP, 3 runs (2 to 8 atoms): 356 to 598 s each on 16 vCPUs (AMD EPYC, Intel Xeon).", "r²SCAN+rVV10 single points on a crystal at several volumes in VASP, 3 runs (2 to 8 atoms): 214 to 354 s each on 16 vCPUs (AMD EPYC).", "a search with the learned potential PET-MAD, 5 runs (80 atoms): 67 to 114 s each on 16 vCPUs (AMD EPYC, Intel Xeon).", "rev-vdW-DF2 relaxation of a slab in VASP, with the learned potential PET-MAD choosing the steps, 8 runs (80 atoms): 978 to 2,566 s each on 16 vCPUs (AMD EPYC, Intel Xeon).", "rev-vdW-DF2 single point on a slab in VASP, with Bader's charges by critic2, 5 runs (80 atoms): 723 to 1,133 s each on 16 vCPUs (AMD EPYC, Intel Xeon).", "RPBE, BEEF-vdW and r²SCAN+rVV10 single points on a slab in VASP, 5 runs (80 atoms): 2,099 to 4,451 s each on 16 vCPUs (AMD EPYC, Intel Xeon).", "rev-vdW-DF2 test for spin in VASP, 5 runs (80 atoms): 4,820 to 14,257 s each on 16 vCPUs (AMD EPYC)."]}